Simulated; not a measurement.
{"formula": "Tl3Cu2NiBr9", "space_group": "P-3m1", "property": "electric field gradients and quadrupole couplings", "method": {"name": "r²SCAN+U+rVV10 (U = 3 eV on Cu and 2.4 eV on Ni)", "program": "our DFT code", "known_error": "In our tests on 74 crystals, none a known magnet or with a U, 83 quadrupole couplings lay typically 10% from the measured ones, but small ones can be far off, and in four salts with nearly degenerate d orbitals Fe's Mössbauer splittings were mostly 1.6 to 3 times too large."}, "notes": ["The gradients are for atoms at rest. Vzz is the tensor's principal value of largest size. A coupling is the size of eQVzz/h, for the isotope's tabulated quadrupole moment Q (Stone, IAEA, INDC(NDS)-0833, 2021). A site's number counts its element's sites in the structure's order.", "Spin–orbit coupling is left out, which can move the gradients at and beside Tl. In our tests it moved some heavy elements' by next to nothing, and Bi's in Bi₂Se₃ by over half.", "The gradient at Ni is less sure than the known error says. In our repeats of gradients over 0.3 × 10²¹ V/m² that passed our other checks, our DFT code's and VASP's sizes differed by over a quarter at 17 of 48 sites of Ni and 12 of 44 of Ir, against 4% of all others.", "We haven't compared a gradient at Tl1 and Tl2 with measurement, so the known error doesn't cover it.", "The gradients are those of the magnetic state, whose order, uneven filling of the orbitals or slight distortion can give a site a gradient or an asymmetry that the structure's symmetry forbids. Where it makes a site's atoms differ, the largest is given. An NQR line leaves out the hyperfine field of that order, which would split it.", "The remaining notes are on the crystal's structure and ground state.", "r²SCAN+U+rVV10 can choose the wrong magnetic order, or give one to a crystal that really has none."], "caution": "Some of these results are doubtful; see the notes after them.", "values": {"sites": {"Tl1": {"Vzz_1e21_V_per_m2": -0.13, "asymmetry": 0.0}, "Tl2": {"Vzz_1e21_V_per_m2": -0.18, "asymmetry": 0.0}, "Cu": {"Vzz_1e21_V_per_m2": 0.09, "asymmetry": 0.0, "Vzz_axis": "along c", "isotope": "63Cu", "quadrupole_coupling_size_MHz": 0.485, "highest_NQR_line_MHz": 0.243}, "Ni": {"Vzz_1e21_V_per_m2": 0.01}, "Br1": {"Vzz_1e21_V_per_m2": 39.5, "asymmetry": 0.01, "isotope": "79Br", "quadrupole_coupling_size_MHz": 295, "highest_NQR_line_MHz": 147}, "Br2": {"Vzz_1e21_V_per_m2": 37.4, "asymmetry": 0.0, "isotope": "79Br", "quadrupole_coupling_size_MHz": 279, "highest_NQR_line_MHz": 140}}}, "structure": {"cell": {"a": 7.181, "c": 8.762}, "sites": [["Tl", "1a", 0, 0, 0], ["Tl", "2d", "1/3", "2/3", 0.3327], ["Cu", "2d", "1/3", "2/3", 0.8353], ["Ni", "1b", 0, 0, 0.5], ["Br", "3e", 0.5, 0, 0], ["Br", "6i", 0.1653, 0.8347, 0.6653]], "relaxed_in": "r²SCAN+U+rVV10 (U = 3 eV on Cu and 2.4 eV on Ni)", "starting_structure": "a calculated one from the Alexandria database"}, "ground_state": {"method": "r²SCAN+U+rVV10", "program": "our DFT code", "energy_above_hull_meV_per_atom": 62, "magnetic_order": "ferrimagnetic"}, "notes_on_the_results": {"notes": ["At Cu, a coarser mesh of k-points changes the gradient by 28%.", "By Löwdin's projections, Cu's d orbitals hold 9.65 electrons, and dxy + dx²−y² − (dxz + dyz)/2 − dz² is 0.00, with z along the axis of Vzz. These counts move charge from anions to cations, so they compare only between sites with like neighbours, and to about 0.03 electron. A positive imbalance makes Vzz more positive, but uneven p orbitals, which aren't counted, often outweigh it.", "At Tl1, Tl2, Ni, Br1 and Br2, a coarser mesh of k-points may change the gradient by up to a quarter, or by 0.04 × 10²¹ V/m² where it is small.", "At Ni the asymmetry comes out as 0.00, and 61Ni's coupling and highest NQR line as 0.028 and 0.014 MHz. Only Vzz is given as a value, and it shows only that the gradient is near zero, since in a metal so small a one may be mostly the k-mesh's noise.", "The remaining notes are on the crystal's structure and ground state.", "The electrons with a U may settle in several states, and this is the lowest that a search found in this cell.", "The ground state's Fermi level lies about 1.1 eV below a gap of about 0.6 eV, with 2 holes between them for every 15 atoms.", "The crystal comes out as a metal with its U, which suits insulators: a U favours moments, and an order of charges or orbitals that would open a gap can be missed."]}, "run_times": {"this_property": ["Our DFT code, r²SCAN+U+rVV10 single point with electric field gradients, 2 runs (15 atoms, spin-polarised): 34 s (288 k-points) and 37 s (486 k-points) on 16 vCPUs (AMD EPYC).", "Our DFT code, r²SCAN+U+rVV10 single point (15 atoms, 384 k-points, spin-polarised): 38 s on 16 vCPUs (AMD EPYC).", "Together these used 29 vCPU-minutes."]}}